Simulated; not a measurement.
{"step": "cyclo[CH2CH2CHCHCH]* → CpH* + H*", "abbreviations": {"CpH": "cyclopentadiene, C5H6"}, "face": "tetragonal MoSi₂(112)", "about": "Part of a network of reactions for the thermal atomic layer deposition of MoSi2 on itself. The slab was cut from the crystal at rev-vdW-DF2's lattice (a = 3.215, c = 7.867 Å), and is 8.3 Å thick, with its lowest 57% of atoms held and Si outermost. In rev-vdW-DF2 it had the lowest surface energy of 19 endings of 9 low-index faces that aren't polar, each in its smallest cell, at chemical potentials midway between those of the film's equilibria with its two neighbouring solids. In rev-vdW-DF2's tests of this slab with Cl, CO and an adatom, a finer k-mesh than the energies' moved an energy of adsorption by up to 0.02 eV (1.8%), a wider cell (where the site was the same) by 0.03 eV (2.3%), and more held layers by 0.09 eV (7.4%), where the percentages are of those energies' mean size. Its outer atoms shift off their symmetric places, in patterns that lie within 0.02 eV a cell of one another. The film is taken to be this form of the crystal, though it may grow in another, or be amorphous.", "method": "Plane-wave PAW DFT in our DFT code. rev-vdW-DF2 made the structures and vibrations, from starts that learned potentials proposed, and r²SCAN+rVV10, optB88-vdW and RPBE are single points on those structures. optB88-vdW is close kin to rev-vdW-DF2, so their agreement shows little, and RPBE has no dispersion, so it binds large fragments too weakly. A star marks what is adsorbed. Each fragment is alone in its cell on a clean face, where a film that grows is crowded and rough. Energies are electronic, with no zero-point energy unless they say so. The slab is Mo24Si60, with its lowest 48 atoms held, in a cell of 1.24 nm² by 25 Å, with a dipole correction. Its k-mesh is 2×2 shifted for structures and 3×3 for energies, which are extrapolated from a Gaussian smearing of 0.2 eV. Each energy had a search for lower electronic states. rev-vdW-DF2's also tested for a magnet, and the other methods have spin only where it found one. Wavenumbers are with the slab held still, so by the reduced mass the stretch of a bond to one of its atoms is too low, by up to about half where that atom is much the lighter. Reactants and products are each at their lowest found, and apart, from runs that aren't among those timed here. Atoms count as bonded within 1.22 times the sum of their covalent radii plus 0.1 Å, and hollows of different stacking aren't told apart.", "search": "The learned potential PET-MAD began 18 scans and 40 guesses with the bonds half made, and refined the lowest, which it also tried at 24 other places. Another learned potential climbed from 32 copies of the lowest tops. DFT tried 3 of the lowest paths, and a lower one may exist. Moves between sites and conformers are taken to be faster than the step. One calculator jumped between all these structures, which is the likely cause of any warning on its trajectory's energy.", "known_errors": ["Against 15 barriers of small molecules on Ru, Rh, Ir and NiAl, derived from measurements (three are those of functionals that match molecular beams, one of them RPBE), the mean absolute error was 0.41 eV (46% of the mean size) in rev-vdW-DF2, 0.50 (55%) in r²SCAN+rVV10, 0.35 (39%) in optB88-vdW and 0.16 (18%) in RPBE. On average rev-vdW-DF2 put the 7 from the gas 0.56 eV (77%) too low, the 5 splittings on the surface 0.29 eV (31%) too low and the 3 recombinations 0.28 eV (22%) too high. In rev-vdW-DF2, 29 differences between them of over 0.2 eV (0.87 on average) were 58% off, and 86% had the right sign. So rev-vdW-DF2 missed our pass mark (0.2 eV and 25%, with differences under 50% off and 85% right in sign). RPBE met it. Trends between faces are barely tested. No measured case had a halogen, a precursor or a large ligand, or was on Mo or a silicide.", "A random 162 steps were searched again on PET-MAD alone, about three times as hard and from another seed. In rev-vdW-DF2 its top was over 0.1 eV lower (about 14% of a typical barrier) in 24, and that much higher in 11. Only 10 of the lower ones were converged saddles that lead to the products, and those were at most 0.5 eV lower.", "As a test of the program alone, VASP made r²SCAN+rVV10 single points on the same structures for 1099 steps of smaller fragments without spin. Its barriers differed from our DFT code's by a mean 0.004 eV (0.6% of their mean size), and by at most 0.03."], "outcome": "The top is a saddle that was converged on DFT's forces, with a negative curvature along its mode. DFT relaxations from its two sides gave the structures before and after it. Those could stop at 0.05 eV/Å, so either may be a shelf and no true minimum.", "top_above_the_reactants_eV": {"rev-vdW-DF2": 0.98, "r²SCAN+rVV10": 1.04, "optB88-vdW": 0.99, "RPBE": 0.89, "range": "0.15 eV, 15% of their mean size (0.06 eV without RPBE)"}, "reaction_energy_eV": {"rev-vdW-DF2": -0.26, "r²SCAN+rVV10": -0.27, "optB88-vdW": -0.26, "RPBE": -0.25, "range": "0.02 eV, 8% of their mean size (0.01 eV without RPBE)", "signs": "agree"}, "rates": {"about": "By transition-state theory, at kT/h over the highest in free energy of the top and the two sides, with no tunnelling, diffusion or count of equivalent paths. Where two fragments meet, a constant is per site, and is to be multiplied by both coverages. The adsorbate's atoms vibrate harmonically on a rigid slab, with imaginary modes and those under 50 cm⁻¹ raised to that, which understates the entropy of what is loosely bound.", "°C": [200, 300, 400], "forward": {"rev-vdW-DF2_zero_point_change_to_the_top_eV": -0.2, "rev-vdW-DF2_prefactor_over_the_top_at_300_°C_per_s": "7.8e+13", "log10_rate_constant_per_s": {"rev-vdW-DF2": [5.4, 7.0, 8.1], "r²SCAN+rVV10": [4.8, 6.5, 7.7], "optB88-vdW": [5.3, 6.9, 8.0], "RPBE": [6.3, 7.8, 8.8], "range": [1.5, 1.3, 1.1], "range_without_RPBE": [0.6, 0.5, 0.4]}}, "backward": {"rev-vdW-DF2_zero_point_change_to_the_top_eV": -0.08, "rev-vdW-DF2_prefactor_over_the_top_at_300_°C_per_s": "3.6e+13", "log10_rate_constant_per_s": {"rev-vdW-DF2": [1.1, 3.3, 4.9], "r²SCAN+rVV10": [0.4, 2.8, 4.4], "optB88-vdW": [1.0, 3.2, 4.8], "RPBE": [2.2, 4.2, 5.7], "range": [1.8, 1.4, 1.3], "range_without_RPBE": [0.7, 0.5, 0.5]}}}, "in_rev-vdW-DF2": {"apart": {"cyclo[CH2CH2CHCHCH]*": "C to 1 Si (×3)", "CpH*": "C to 1 Si (×2)", "H*": "H to 1 Si"}, "along_the_path": {"before": {"eV_against_the_top_on_the_structures_mesh": -0.86, "parting_C8–H10_Å": 1.11, "bonded": "C to 1 Si"}, "top": {"eV_against_the_top_on_the_structures_mesh": 0.0, "parting_C8–H10_Å": 1.84, "bonded": "C to 1 Si; H to 1 Si"}, "after": {"eV_against_the_top_on_the_structures_mesh": -0.24, "parting_C8–H10_Å": 2.91, "bonded": "C to 1 Si; H to 1 Si"}}, "at_the_top": {"bonds_to_the_slab_Å": {"C3–Si(s)": [2.02], "H10–Si(s)": [1.58]}, "own_bonds_Å": {"C1–C3": 1.46, "C3–C5": 1.55, "C5–C8": 1.5, "C1–C11": 1.39, "C8–C11": 1.4}, "bader_charge_e": -0.79, "bader_charges_e": {"C1": -0.04, "C3": -0.49, "C5": 0.02, "C8": -0.04, "C11": -0.02}, "work_function_eV": {"clean": 4.58, "with_it": 3.87}, "largest_move_of_a_slab_atom_Å": 0.22, "wavenumbers_cm-1": "444i 68 97 127 178 209 308 452 555 671 716 755 768 806 851 867 903 931 968 1024 1057 1082 1111 1208 1239 1301 1374 1386 1429 1586 2852 2918 2973 3101 3111 3124", "structure_Å": "C1 0.00 0.00 2.47; H2 -1.08 -0.11 2.39; C3 0.72 1.21 2.10; H4 0.28 2.16 2.48; C5 2.18 0.94 2.53; H6 2.93 1.18 1.75; H7 2.45 1.57 3.40; C8 2.19 -0.51 2.91; H9 3.00 -0.96 3.48; H10 3.15 -1.37 1.60; C11 0.88 -1.00 2.87; H12 0.58 -2.02 3.13; Si(s) 0.52 1.42 0.11; Si(s) 3.53 -1.66 0.09"}}, "doubts": ["Some of these results are doubtful; see the notes after them."], "notes_on_the_results": {"doubts": ["cyclo[CH2CH2CHCHCH]* moves an atom of the slab by 1.2 Å, so it doesn't simply lie on the face as that was cut."]}, "run_times": ["a search for a fragment's poses with the learned potential PET-MAD (96 atoms): 1,094 s on 16 vCPUs (Intel Xeon).", "a search for a step's saddles with the learned potential PET-MAD (96 atoms): 1,639 s on 16 vCPUs (Intel Xeon).", "rev-vdW-DF2 search for a saddle and its ends in our DFT code, with the learned potential PET-MAD choosing the steps (96 atoms): 898 s on 16 vCPUs (Intel Xeon).", "rev-vdW-DF2 relaxation of a slab in our DFT code (84 atoms): 23 s on 16 vCPUs (AMD EPYC).", "rev-vdW-DF2 single point on a slab in our DFT code, with a search for lower electronic states, 3 runs (84 to 96 atoms): 16 to 602 s each on 16 vCPUs (AMD EPYC, Intel Xeon).", "r²SCAN+rVV10 single point on a slab in our DFT code, with a search for lower electronic states, 2 runs (84 to 96 atoms): 92 to 259 s each on 16 vCPUs (AMD EPYC, Intel Xeon).", "optB88-vdW single point on a slab in our DFT code, with a search for lower electronic states, 2 runs (84 to 96 atoms): 29 to 46 s each on 16 vCPUs (AMD EPYC).", "RPBE single point on a slab in our DFT code, with a search for lower electronic states, 2 runs (84 to 96 atoms): 41 to 47 s each on 16 vCPUs (AMD EPYC, Intel Xeon).", "searches for saddles and their ends with a learned potential, and not DFT (96 atoms): 8 s on one shared H100.", "rev-vdW-DF2 force constants of an adsorbate by finite differences in our DFT code, 2 runs (96 atoms): 476 to 1,158 s each on 16 vCPUs (AMD EPYC, Intel Xeon)."]}